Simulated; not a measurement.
{"formula": "CdZn7Se8", "space_group": "F-43m", "property": "point defect", "of": {"defect": "Se vacancy", "site": ["Se", "16e", 0.8692, 0.8692, 0.8692]}, "method": {"name": "DD-RSH-CAM supercell at one k-point, with the atoms held where r²SCAN left them after a search in PBEsol, and corrected for its size", "program": "VASP 6.6.1, with our DFT code for the band gap and the permittivities, and pydefect 0.10.1 for the correction", "known_error": "Seven anion vacancies' levels were 0.2 eV from measured ones on average."}, "notes": ["Only the nearest neighbours are listed, so longer bonds may be left out.", "The remaining notes are on the crystal's structure and ground state.", "The gap in r²SCAN is typically 20 to 30% too narrow, by our tests."], "caution": "Some of these results are doubtful; see the notes after them.", "values": {"host_band_gap_eV": 2.83, "stable_charges": [2, 0], "further_charges_may_be_stable": true, "transition_levels": [{"charges": "+2/0", "above_valence_band_eV": 1.5, "below_conduction_band_eV": 1.33}]}, "structure": {"cell": {"a": 11.452}, "sites": [["Cd", "4a", 0, 0, 0], ["Zn", "4b", 0.5, 0.5, 0.5], ["Zn", "24g", 0.0007, 0.25, 0.25], ["Se", "16e", 0.3749, 0.3749, 0.3749], ["Se", "16e", 0.8692, 0.8692, 0.8692]], "relaxed_in": "r²SCAN", "starting_structure": "an ordered model of a disordered alloy, made by putting other elements into a structure from the Materials Project or the Crystallography Open Database and relaxing it with the learned potential PET-OMat"}, "ground_state": {"method": "r²SCAN", "program": "our DFT code", "energy_above_hull_meV_per_atom": 12, "magnetic_order": "none"}, "notes_on_the_results": {"notes": ["Charges from +2 to 0 were calculated, in a supercell of 64 atoms whose images lie 11.5 Å apart. There, at one mean-value k-point, away from Γ, VASP relaxed nine defect structures with PBEsol, and then, with r²SCAN, the best at each charge that the defect held. A relaxation stops, often at its first step in the second functional, once it is predicted to gain under 4 meV more in the first or 8 meV in the second, and that gain is counted. One that runs out of steps may have up to 50 meV left. The size correction (after Kumagai and Oba) uses a static permittivity of 9.6. Of two sites it is on the one that is lowest at a charge of +2, by 0.09 eV in PBEsol. Its other charges were started only there, and on another site its levels may differ.", "VASP then ran DD-RSH-CAM on three of the defect's structures and on the perfect cell, with the atoms held. Those are the states that were stable in r²SCAN or might become so, and the hybrid hasn't tested any other charge. The valence-band top is the perfect cell's highest level, moved by r²SCAN's step from its k-point to the true top, and the gap of 2.8 eV is DD-RSH-CAM's by our DFT code. DD-RSH-CAM's share of exact exchange falls from 100% at short range to 16% at long range, which is the inverse of the crystal's electronic permittivity, and is half way between at 0.4 Å.", "As the Fermi level rises through the gap, the defect's charge goes from +2 to 0. (+2/0) lies 1.50 eV above the valence-band top and 1.33 eV below the conduction-band bottom. It takes more than one electron at once (negative U), and there the charge +1 lies 0.29 eV higher. No negative state was found to be stable in the gap.", "Counting from the valence-band top, the study from r²SCAN's energies, in HSE06's gap of 2.2 eV, has (+2/0) at 1.01 eV. That puts (+2/0) 1.21 eV below HSE06's conduction-band bottom.", "At a charge of +2, its 3 nearest Zn (at first 2.45 Å away) move about 0.6 Å outwards, and its nearest Cd (at first 2.60 Å away) moves about 0.5 Å outwards. At a charge of 0, one Cd atom nearby moves 1.1 Å towards the site, and then has 2 Zn at 2.79 to 3.03 Å and 3 Se at 2.81 to 2.89 Å.", "No run was made at a negative charge, since the search stops where PBEsol shows no level of the defect's own for more electrons, so such a state isn't ruled out."]}, "run_times": {"this_property": ["Our DFT code, r²SCAN DFPT permittivity and Born charges with their ground state (16 atoms, 4×4×4 k-mesh, 4×4×4 k-mesh for the density and further k-points of its own for the field's response): 30 s on 16 vCPUs (AMD EPYC).", "Our DFT code, RPA@r²SCAN dielectric matrix at one q-point with its ground state (16 atoms, 1 k-point, 1,566 empty bands, 150 eV screening cutoff): 35 s on 16 vCPUs (AMD EPYC).", "Our DFT code, DD-RSH-CAM single point (16 atoms, 3×3×3 k-mesh): 33 s on 16 vCPUs (AMD EPYC).", "Our DFT code, r²SCAN single point (16 atoms, 3×3×3 k-mesh): 6 s on 4 vCPUs (AMD EPYC).", "Our DFT code, HSE06 single point (16 atoms, 3×3×3 k-mesh): 28 s on 16 vCPUs (AMD EPYC).", "Our DFT code, r²SCAN single point with band energies (16 atoms, 4×4×4 k-mesh, bands at 4 k-points): 8 s on 4 vCPUs (AMD EPYC).", "Our DFT code, r²SCAN DFPT Γ-point phonons, permittivity and Born charges with their ground state (16 atoms, 4×4×4 k-mesh, 4×4×4 k-mesh for the density and further k-points of its own for the field's response): 78 s on 16 vCPUs (AMD EPYC).", "pydefect, finite-size charge corrections, 10 runs: 2 to 3 s each on 4 vCPUs (AMD EPYC), summing to 23 s.", "Its runs, timed or not, include those on the perfect crystal, and the semilocal search for the defect's structures."]}}